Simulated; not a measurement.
{"formula": "ZrCuGa", "space_group": "P6_3/mmc", "property": "optical response and colour of a metal", "method": {"name": "r²SCAN", "program": "dft", "known_error": "In our tests on 21 metals, its reflectance near 633 nm missed the measured one by 4 percentage points in the median, but by 19 to 28 in copper, TiN and AuAl₂, and in an earlier test by 38 in VN."}, "notes": ["The spectrum is that of independent particles, without local fields or spin–orbit coupling. The free electrons' damping isn't calculated, but taken as 0.1 eV. The transitions between bands are smeared by 0.1 eV, and their lifetimes, which would smooth peaks and dips, are left out.", "A reflectance is a flat surface's at normal incidence, and the colour is that of its mirror reflection in daylight. They and ε are means over polarisations. The film is free-standing and has that mean ε, and the sunlight is AM1.5G. The sphere is far smaller than the wavelength, and a value for a range is a mean over photon energy. The dip is the lowest clear local minimum from 390 to 750 nm, and its place is only rough.", "r²SCAN puts the filled d bands of Cu too high, so any transitions from them begin too low, in a true metal by some tenths of an eV.", "The lowest plasmon is taken as the first energy at which ε₁ rises through zero with an ε₂ under 2, or under 5 if that zero is sharp. The strongest peak of energy loss can lie far higher. Over 8 eV ε₁ often grazes zero, so the plasmon can be many eV wide, and another zero could have counted. Its energy hasn't been tested against measurement.", "The remaining notes are on the crystal's structure and ground state.", "A real form can lie above another if it is made at high pressure or temperature. DFT can also misrank two forms, as r²SCAN puts rutile above anatase, and hcp Co above bcc."], "structure": {"cell": {"a": 4.195, "c": 6.484}, "sites": [["Zr", "2a", 0, 0, 0], ["Cu", "2c", "1/3", "2/3", 0.25], ["Ga", "2d", "1/3", "2/3", 0.75]], "relaxed_in": "r²SCAN", "starting_structure": "a calculated one from the Materials Project"}, "values": {"unscreened_plasma_energy_of_free_electrons_eV": 4.47, "least_unscreened_plasma_energy_over_polarisations_eV": 4.39, "polarisation_of_plasmon_and_onset": "none, as they are those of the mean ε", "lowest_plasmon_eV": 14.56, "interband_onset_eV": null, "reflectance_percent": {"450 nm": 39, "550 nm": 42, "633 nm": 48, "650 nm": 49}, "permittivity_at_633_nm": {"ε1": 0.36, "ε2": 14}, "dip_in_reflectance": {"wavelength_nm": 460, "reflectance_percent": 39}, "interband_ε2": {"0.5 eV": 18, "0.75 eV": 12, "1 eV": 18, "1.25 eV": 16, "1.5 eV": 18, "2 eV": 13, "3 eV": 12, "5 eV": 12}, "colour_CIELAB": {"L*": 71, "a*": 3, "b*": 3, "C*": 5}, "sunlight_absorbed_by_an_opaque_piece_percent": 50, "daylight_through_a_10_nm_film_percent": 35, "width_of_hyperbolic_range_eV": 0.0, "absorption_of_a_small_sphere_in_water_um2_per_um3": {"400 to 700 nm": 15, "700 to 1350 nm": 6.8}, "mean_interband_ε2_from_800_to_2500_nm": 16}, "ground_state": {"method": "r²SCAN", "program": "dft", "energy_above_hull_meV_per_atom": 25, "magnetic_order": "none"}, "notes_on_the_results": {"notes": ["The DFT code found the electrons' ground state again for the spectrum, with its own PAW datasets, at the structure that an earlier build had relaxed. The spectrum's ε₁ includes, at each photon energy, the part from the empty bands above those that are summed, and from the atoms' cores where their datasets allow that.", "The free electrons' plasma energy is 4.47 eV (4.4 across c and 4.6 along c). The mean ε₁ first rises through zero at 1.13 eV, but with an ε₂ of 18 that is too damped to count as a plasmon. The lowest zero that is sharp, or has little loss, is the plasmon at 14.56 eV.", "Up to 8 eV, the mean ε₂ of the transitions between bands has local peaks of 21 at 1.6 eV and 13 at 6.2 eV. It is already over 1 at 0.3 eV, the lowest energy that is looked at, so no onset is given. A clear window, in which it stays under 1 just above the plasmon, is looked for only where the plasmon lies under 5 eV.", "At 633 nm, by axis, ε is 2.9 + 13i across c and −4.7 + 16i along c. Depending on the polarisation, it reflects 43% across c and 57% along c, a contrast of 13 points by the unrounded values.", "The absorption of a small sphere of it in water has no strong, clear peak between 0.5 and 5 eV, but rises to 43 μm² per μm³ by 5 eV. The sphere's plasmon needs ε₁ near −3.5 and a small ε₂.", "From 1.66 eV to 2.30 eV, ε₁ is negative for one polarisation and positive for another, and that is the widest of several such stretches. But to count as hyperbolic it has to be larger in size than ε₂ in both, and no such range is 0.05 eV wide. Within that stretch it comes nearest at 2.01 eV, where ε is 3.4 + 12i across c and −3.9 + 15i along c.", "ε₁ only grazes zero at the plasmon of 14.56 eV, so a small change in ε₁ would remove that crossing. At energies just above the plasmon it stays under 0.02, and it turns negative again at 14.72 eV. Its widest positive stretch after that is from 14.81 eV to the spectrum's end, at 24.00 eV.", "The remaining notes are on the crystal's structure and ground state.", "The crystal lies 25 meV per atom above another structure of this formula, one built by analogy with a form of ZrAuGa, in space group P-6m2."]}, "run_times": {"this_property": ["r²SCAN single point with independent-particle optics (6 atoms, 847 k-points, 42 empty bands, k·p interpolation between the k-points): 18 s on 16 vCPUs (Intel Xeon)."]}}